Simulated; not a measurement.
{"formula": "Cs2PaI5Br", "space_group": "I4mm", "property": "effective masses", "method": {"name": "r²SCAN+rVV10 without spin–orbit coupling or phonons, as the bare bands' conductivity masses, averaged over each edge's carriers at 300 K", "program": "Our DFT code and BoltzTraP2 26.3.1"}, "notes": ["A carrier's mass is the harmonic mean over directions.", "The distance to the next band is the least at one k-point, among the states within 0.1 eV of the edge.", "The masses are averaged over magnetic domains.", "The moments are held in their order, which a real crystal may have lost at 300 K. Another order, even of nearly the same energy, can halve or double a heavy mass.", "Values are capped at 50 mₑ. A heavier mass is only rough, and the interpolation's noise can make it far too light.", "In reality an actinide's 5f bands are much changed by spin–orbit coupling and by correlation, which are left out, so the figures for any edge that is made of them are only a rough guide.", "The remaining notes are on the crystal's structure and ground state.", "Few compounds of Pa have been made, so a missing competing phase is likelier than usual.", "A partly filled 5f shell has several states in r²SCAN, and a calculation can end in one that is up to 0.1 eV per atom above the lowest, with another gap and another ranking of the magnetic orders.", "r²SCAN puts the filled 5f levels of protactinium too high and the empty ones too low, so the real gap may be much wider than r²SCAN's, as it was by 1.5 to 2 eV in our tests of three dioxides.", "With spin–orbit coupling a gap in r²SCAN+rVV10 is usually too narrow, so it needn't be nearer the real one than the gap without.", "r²SCAN+rVV10 can choose the wrong magnetic order, or give one to a crystal that really has none."], "caution": "Some of these results are doubtful; see the notes after them.", "structure": {"cell": {"a": 8.392, "c": 11.538}, "sites": [["Cs", "4b", 0, 0.5, 0], ["Pa", "2a", 0, 0, 0.2454], ["I", "2a", 0, 0, 0.5066], ["I", "8c", 0.2551, 0.2551, 0.2513], ["Br", "2a", 0, 0, 0.0049]], "relaxed_in": "r²SCAN+rVV10", "starting_structure": "a calculated one from the Alexandria database"}, "values": {"electron_mass_mₑ": 17, "electron_masses_by_direction_mₑ": {"in the ab plane": 22, "along c": 12}, "electron_density_of_states_mass_mₑ": 13, "effective_density_of_conduction_states_at_300_K_per_cm3": 1.2e+21, "distance_to_the_next_conduction_band_of_its_spin_eV": 0.0, "hole_mass_mₑ": "over 50", "hole_masses_by_direction_mₑ": {"in the ab plane": "over 50", "along c": "over 50"}, "hole_density_of_states_mass_mₑ": 20, "effective_density_of_valence_states_at_300_K_per_cm3": 2.3e+21, "distance_to_the_next_valence_band_of_its_spin_eV": 1.5}, "ground_state": {"method": "r²SCAN+rVV10", "program": "our DFT code", "energy_above_hull_meV_per_atom": 3, "magnetic_order": "antiferromagnetic"}, "repeats": [{"of": "a calculation of effective masses", "report": ["Carrier masses, on the structure that our DFT code relaxed, by BoltzTraP2 on VASP's bands in r²SCAN+rVV10 without spin–orbit coupling, whose gap is 1.24 eV. They are averaged over the carriers in all of a band edge's valleys at 300 K, with one relaxation time, and over magnetic domains. The figures below are only a guide, and don't count as a repeat, whether they agree or not.", "Electrons: 20.8 mₑ in the ab plane and 11.1 along c, with a harmonic mean of 16.1. Their density-of-states mass, with all bands and valleys, is 12.7 mₑ. At the edge's own wavevector, the next band of its spin lies 0.05 eV higher. Among the states within 0.1 eV of the edge, that vertical distance falls to zero.", "Holes: 14000 mₑ in the ab plane and 7600 along c, with a harmonic mean of 11000. Their density-of-states mass, with all bands and valleys, is 20.3 mₑ. At the edge's own wavevector, the next band of its spin lies 1.79 eV lower. Among the states within 0.1 eV of the edge, that vertical distance falls to about 1.43 eV.", "A mass over 50 mₑ is only rough, and the interpolation's noise can make it far too light.", "The magnetic cell is twice as large as the crystal's primitive cell. That folds the bands, so the next band can be the same one, brought from another wavevector.", "The interpolation failed this tool's checks on a uniform k-mesh of 72 points, so these masses are from one of 500, with any finer points near the band edges.", "Each run chooses its own uniform k-mesh, which here has 500 points, so part of any difference from another run may be the mesh's.", "In reality an actinide's 5f bands are much changed by spin–orbit coupling and by correlation, which are left out, so the figures for any edge that is made of them are only a rough guide.", "VASP's mean masses are 16.1 mₑ for electrons and over 50 for holes. These masses aren't settled, since they fail this tool's usual checks: the holes' interpolated slopes are too far from the calculated ones."], "run_times": {"this_calculation": ["BoltzTraP2, band interpolation and Boltzmann transport, 3 runs (18 atoms, 10 bands): from 2 s (113 irreducible k-points) to 13 s (1,481 irreducible k-points) on 4 vCPUs, summing to 17 s."]}}], "notes_on_the_results": {"notes": ["Holes: 14000 mₑ in the ab plane and 7700 along c, with a harmonic mean of 11000. Their density-of-states mass, with all bands and valleys, is 20.3 mₑ. At the edge's own wavevector, the next band of its spin lies 1.85 eV lower. Among the states within 0.1 eV of the edge, that vertical distance falls to about 1.50 eV.", "The gap of these bands, 1.17 eV, is well under HSE06's, 3.24, so their edges may be other states than the real ones, or have other shapes.", "The magnetic cell is twice as large as the crystal's primitive cell. That folds the bands, so the next band can be the same one, brought from another wavevector.", "The remaining notes are on the crystal's structure and ground state.", "The ground state's moments on protactinium are the spins alone, without the orbital moments that spin–orbit coupling brings. The real moments on protactinium, and their order, may be quite different, or they may vanish.", "The spins lie 8.3 Å or more apart and hardly couple, so they would be paramagnetic at all but the lowest temperatures."], "on_the_method": {"known_error": "We have no test on magnets or on bands as narrow as its electrons' and holes', whose masses depend strongly on the functional, and whose real carriers often hop as small polarons."}}, "run_times": {"this_property": ["Our DFT code, r²SCAN+rVV10 single point with band energies, 5 runs (18 atoms, 64 k-points, spin-polarised): from 66 s (bands at 18 k-points) to 7.4 min (bands at 320 k-points) on 16 vCPUs (Intel Xeon), summing to 18 min.", "BoltzTraP2, band interpolation and Boltzmann transport (18 atoms, 14 bands, 113 irreducible k-points): 2 s on 4 vCPUs (AMD EPYC).", "Together these used 4.7 vCPU-hours."]}}